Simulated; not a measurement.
{"formula": "Mg2GaSbN4", "space_group": "Pmn2_1", "property": "relaxed structure and formation energy", "method": {"name": "r²SCAN", "program": "dft", "known_error": "On compounds other than oxides and halides in our tests, it missed measured formation enthalpies by 0.06 eV per atom and volumes by 1.6% on average. Its competing phases and elements may have used any of our builds. Put on one zero, their energies agreed within 0.13 meV per atom in nine of ten, but about one magnetic run in fifty ended in another state."}, "notes": ["A learned potential took the relaxation's first steps, and DFT finished it. No distortion of lower symmetry was looked for, except any that an order of spins or orbitals brings, so the crystal may be unstable against one.", "The values with spin–orbit coupling rest on a further run, with no atom moved. All the others leave it out.", "A label such as N1 counts that element's sites, in the structure's order.", "Our list of phases has no other structure of this formula, so none was compared.", "The gap in r²SCAN is typically 20 to 30% too narrow, by our tests."], "values": {"formation_energy_eV_per_atom": -0.561, "energy_above_hull_meV_per_atom": 3, "cohesive_energy_eV_per_atom": 4.06, "band_gap_eV": 1.86, "gap_is_direct": true, "least_direct_gap_eV": 1.86, "density_g_per_cm3": 4.79, "volume_Å3_per_atom": 12.83, "magnetic_order": "none", "formation_energy_with_spin_orbit_eV_per_atom": -0.558, "band_gap_with_spin_orbit_eV": 1.86, "least_direct_gap_with_spin_orbit_eV": 1.86, "dimensions_of_bonding": 3, "is_polar": true, "nearest_neighbours_Å": {"Ga–N": 1.95, "Sb–N": 1.98, "Mg–N": 2.06}, "neighbours": {"Mg": "4 N at 2.06 to 2.10 Å [MgN₄ tetrahedron, angles 105 to 114°]", "Ga": "4 N (2 at 1.95 and 2 at 1.98 Å) [GaN₄ tetrahedron]", "Sb": "4 N (1 at 1.98, 1 at 1.99 and 2 at 2.01 Å) [SbN₄ tetrahedron]", "N1": "1 Ga at 1.95 Å, 1 Sb at 1.98 Å and 2 Mg at 2.06 Å", "N2": "1 Ga at 1.95 Å, 1 Sb at 1.99 Å and 2 Mg at 2.07 Å", "N3": "1 Ga at 1.98 Å, 1 Sb at 2.01 Å and 2 Mg at 2.08 and 2.10 Å"}, "shortest_distances_of_other_pairs_Å": {"Ga–Sb": 3.26, "Mg–Ga": 3.27, "Mg–Mg": 3.27, "Mg–Sb": 3.28}, "lowest_mixture_of_other_formulas": [{"formula": "Mg2SbN3", "space_group": "C2/m", "share_of_atoms": 0.75, "formation_energy_eV_per_atom": -0.534, "structure_is_from": "our own calculations"}, {"formula": "GaN", "space_group": "P6_3mc", "share_of_atoms": 0.25, "formation_energy_eV_per_atom": -0.653, "structure_is_from": "the Materials Project"}], "energy_above_that_mixture_meV_per_atom": 3}, "structure": {"cell": {"a": 6.55, "b": 5.872, "c": 5.34}, "sites": [["Mg", "4b", 0.2497, 0.1658, 0], ["Ga", "2a", 0, 0.3377, 0.4949], ["Sb", "2a", 0, 0.6579, 0.9945], ["N", "2a", 0, 0.3436, 0.1298], ["N", "2a", 0, 0.6499, 0.6212], ["N", "4b", 0.2482, 0.1757, 0.6063]], "relaxed_in": "r²SCAN", "before_relaxation": {"source": "a calculated one from the Alexandria database", "space_group": "Pmn2_1", "cell": {"a": 6.611, "b": 5.931, "c": 5.4}, "sites": [["Mg", "4b", 0.2497, 0.1661, 0], ["Ga", "2a", 0, 0.3383, 0.4957], ["Sb", "2a", 0, 0.6577, 0.9953], ["N", "2a", 0, 0.3426, 0.131], ["N", "2a", 0, 0.6504, 0.6214], ["N", "4b", 0.2478, 0.1747, 0.6076]]}}, "notes_on_the_results": {"notes": ["The hull is built from a list of measured and predicted phases of these elements, in the same method. Most of those were relaxed by a learned potential and then loosely by DFT, which in a few left the potential's cell as it was. Where a further search of such a phase's structure and magnetic order ended lower and lowers the hull, that result counts.", "Through its 4 N, Mg shares corners with 4 Mg (Mg–N–Mg 104 to 105°), 4 Ga and 4 Sb. Through its 4 N, Ga shares corners with 8 Mg and 4 Sb. Through its 4 N, Sb shares corners with 8 Mg and 4 Ga.", "The formation energy is relative to hcp Mg, α-Ga, rhombohedral Sb and N₂ molecules.", "No moments survive from a start with parallel spins.", "The band gap is direct, at Γ."]}, "run_times": {"relaxation_and_ground_state": ["The learned potential PET-MAD, first guess at the structure, which DFT may not use (16 atoms): 14 s on 4 vCPUs (Intel Xeon).", "r²SCAN single point, 3 runs (16 atoms): from 6 s (36 k-points) to 34 s (200 k-points) on 4 vCPUs, summing to 52 s.", "r²SCAN relaxation (16 atoms, 48 k-points, 6 steps): 15 s on 4 vCPUs (Intel Xeon Platinum 8488C).", "r²SCAN single point with band energies, 3 runs (16 atoms, 48 k-points): from 7 s (bands at 6 k-points) to 36 s (bands at 15 k-points) on 4 vCPUs, summing to 73 s.", "r²SCAN+SOC single point with band energies (16 atoms, 36 k-points, bands at 12 k-points): 29 s on 4 vCPUs (Intel Xeon 6975P-C).", "Together these used 12 vCPU-minutes."]}}